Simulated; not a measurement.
{"formula": "CeCuSn", "space_group": "P6_3/mmc", "property": "orbital make-up of the electronic states", "method": {"name": "r²SCAN, with Löwdin's projections of the states", "program": "our DFT code", "known_error": "In our tests on 61 crystals, our DFT code and VASP agreed within 0.05 eV on a centre and 1 point on a share nine times in ten, but another choice of orbitals often changes a share by 10 to 60% of itself, and typically moves a centre by 0.1 eV, or by 0.3 for an early metal's d and 0.7 for a metal's p."}, "notes": ["Our DFT code projects the states on free atoms' orbitals, made orthogonal by Löwdin's method, and our own script averages over energy, so counts and shares are approximate.", "A shell's centre is the mean energy of the middle 80% of its filled states, over all its element's atoms, and its marks are the means around their 10% and 90% points. Its count includes its share of the bonds, so a formally empty shell has one too.", "Energies are from the Fermi level, and states are counted down to −12 eV, or −17 for Ce 5d, Sn 5s and Sn 5p. A shell may have gaps between its marks, so its centre is a mean and needn't be a level. Weight in a distant band can pull a mark far out, and the centre too.", "Densities of states are of both spins, and are converged to about 5%, except beside narrow peaks and in dips. Those at the Fermi level are averaged over about 0.1 eV, so beside a steep edge they take in its tail.", "The rest of the states lies in shells that aren't named, such as most elements' outer s, or in no orbital, as between the atoms. Most metals' empty p shells aren't projected on, so their neighbours' counts and shares take in part of that weight.", "The d shell of Ce is wide enough to take in part of the neighbours' states, so its weight in the filled states and at the Fermi level can be too high.", "These states are calculated without spin–orbit coupling, which would split Ce 4f and Sn 5p.", "The remaining notes are on the crystal's structure and ground state.", "A real form can lie above another if it is made at high pressure or temperature. DFT can also misrank two forms, as r²SCAN puts rutile above anatase, and hcp Co above bcc.", "r²SCAN leaves the 4f electron of trivalent Ce at the Fermi level, which can make an insulator a metal. A partly filled 4f shell has several states in r²SCAN, and a calculation can end in one that is up to 0.1 eV per atom above the lowest.", "r²SCAN can give a metal moments that are too large, or that the real one lacks, and can choose the wrong order."], "caution": "The crystal's structure or ground state is in some doubt; see the notes after the results.", "structure": {"cell": {"a": 4.533, "c": 8.24}, "sites": [["Ce", "2a", 0, 0, 0], ["Cu", "2c", "1/3", "2/3", 0.25], ["Sn", "2d", "1/3", "2/3", 0.75]], "relaxed_in": "r²SCAN", "starting_structure": "a calculated one from the Materials Project"}, "values": {"filled_shells": {"Ce 5d": {"electrons_per_atom": 2.0, "centre_eV": -2.3, "lower_mark_eV": -6.5, "upper_mark_eV": -0.6}, "Ce 4f": {"electrons_per_atom": 1.2, "centre_eV": -0.36, "lower_mark_eV": -1.2, "upper_mark_eV": -0.2}, "Cu 3d": {"electrons_per_atom": 9.7, "centre_eV": -3.06, "lower_mark_eV": -3.6, "upper_mark_eV": -2.4}, "Sn 5s": {"electrons_per_atom": 1.4, "centre_eV": -7.57, "lower_mark_eV": -8.2, "upper_mark_eV": -4.5}, "Sn 5p": {"electrons_per_atom": 3.3, "centre_eV": -2.07, "lower_mark_eV": -4.2, "upper_mark_eV": -0.7}}, "states_at_the_fermi_level_per_eV_per_atom": 0.15, "mean_states_per_eV_per_atom_in_ranges_from_the_fermi_level": {"−1.5 to 0 eV": 0.86, "−0.3 to 0 eV": 0.47, "0 to 0.3 eV": 0.49, "0 to 1.5 eV": 1.64}, "shares_at_the_fermi_level_percent": {"Ce 5d": 53, "Sn 5p": 16, "Ce 4f": 15, "Cu 3d": 8, "Sn 5s": 1, "the rest": 7}, "states_at_the_fermi_level_per_eV_per_atom_of_its_element": {"Ce 5d": 0.24, "Ce 4f": 0.071, "Cu 3d": 0.037, "Sn 5s": 0.002, "Sn 5p": 0.076}}, "ground_state": {"method": "r²SCAN", "program": "our DFT code", "energy_above_hull_meV_per_atom": 9, "magnetic_order": "ferromagnetic", "kind_of_order_is_decided_in_this_method": false}, "notes_on_the_results": {"notes": ["Within 1.5 eV of the Fermi level the density of states, per eV and atom and averaged over about 0.1 eV, is highest (6.12) at the upper end of that range. Within 1.5 eV of the Fermi level it is lowest (0.14) at −0.05 eV.", "The remaining notes are on the crystal's structure and ground state.", "The crystal lies 9 meV per atom above another structure of this formula, one from OQMD in space group F-43m.", "The magnetic order is undecided, since the lowest states are too close to rank with confidence."]}, "run_times": {"this_property": ["Our DFT code, r²SCAN single point with density of states (6 atoms, 405 k-points, 2,312-point k-mesh for the density of states, spin-polarised): 23 s on 16 vCPUs (AMD EPYC)."]}}